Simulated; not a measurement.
{"formula": "Sr3Cu4Zn2", "space_group": "C2/m", "property": "plasma frequency and Fermi velocity", "method": {"name": "r²SCAN", "program": "The DFT code and BoltzTraP2 26.3.1", "known_error": "In our tests on 28 metals, its plasma frequencies missed the measured ones by 13% in the median and were mostly too high, most of all in the magnets Fe and FeSn, at 1.7 and 2.6 times the measured."}, "notes": ["BoltzTraP2 interpolated the bands from 2393 irreducible k-points. The sums over the Fermi surface are at 300 K, without spin–orbit coupling. The plasma frequency is Drude's, unscreened. All electrons are taken to have one mean free path λ, which isn't calculated. Correlations that make electrons heavier are left out."], "values": {"plasma_frequency_eV": 3.93, "rms_fermi_velocity_1e5_m_per_s": 4.86, "resistivity_times_mean_free_path_1e-16_ohm_m2": 17.0, "lowest_plasma_frequency_eV": 2.5, "highest_plasma_frequency_eV": 4.7, "resistivity_times_mean_free_path_along_best_axis_1e-16_ohm_m2": 12.8, "resistivity_times_mean_free_path_along_worst_axis_1e-16_ohm_m2": 33.3}, "structure": {"cell": {"a": 10.97, "b": 4.352, "c": 8.601, "beta": 103.75}, "sites": [["Sr", "2a", 0, 0, 0], ["Sr", "4i", 0.3794, 0, 0.6185], ["Cu", "4i", 0.0917, 0, 0.6469], ["Cu", "4i", 0.2521, 0, 0.9174], ["Zn", "4i", 0.3161, 0, 0.2154]], "relaxed_in": "r²SCAN", "starting_structure": "a calculated one from the Alexandria database"}, "ground_state": {"method": "r²SCAN", "program": "dft", "energy_above_hull_meV_per_atom": 25, "magnetic_order": "none"}, "notes_on_the_results": {"notes": ["The plasma frequency is 4.70 eV along b, 4.23 at 16° from the normal to the ab plane and 2.50 at 16° from a, with a root mean square of 3.93. On their own k-mesh, these sums have 0.55 states per eV and atom at the Fermi level.", "The resistivity times λ is 12.8 × 10⁻¹⁶ Ω m² along b, 14.6 at 13° from the normal to the ab plane and 33.3 at 13° from a, with a harmonic mean of 17.0."]}, "run_times": {"this_property": ["r²SCAN single point with band energies, 8 runs (9 atoms, 240 k-points): from 12 s (bands at 121 k-points) to 36 s (bands at 1,197 k-points) on 16 vCPUs (AMD EPYC), summing to 3.6 min.", "BoltzTraP2, band interpolation and Boltzmann transport, 4 runs (9 atoms, 6 bands): from 6 s (121 irreducible k-points) to 23 s (2,393 irreducible k-points) on 4 vCPUs (AMD EPYC), summing to 44 s.", "Together these used 60 vCPU-minutes."]}}